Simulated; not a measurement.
{"formula": "CdHfCl6", "space_group": "P-31c", "property": "Bader charges", "method": {"name": "r²SCAN+rVV10, with Bader's analysis of the density", "program": "our DFT code", "known_error": "In our tests on over 100 crystals, our DFT code's and VASP's mean charges of an element differed by 0.01 e in the median, and by about 0.3 e at most, in perchlorates, where our DFT code's match a calculation with all the electrons."}, "notes": ["A Bader charge is not an oxidation state: in a salt it's usually smaller, and in an alloy it also counts how the atoms share the space.", "Our own script averages the atoms' charges, and gives any maximum of the density on a bond between two like atoms of a non-metal or metalloid to those atoms.", "The values leave out spin–orbit coupling.", "The remaining notes are on the crystal's structure and ground state.", "The gap of a halide in r²SCAN+rVV10 is typically 25 to 35% too narrow, by our tests."], "values": {"mean_charges_e": {"Cd": 1.23, "Hf": 2.51, "Cl": -0.62}, "mean_basin_volumes_Å3": {"Cd": 15.7, "Hf": 11.4, "Cl": 30.5}}, "structure": {"cell": {"a": 6.474, "c": 11.673}, "sites": [["Cd", "2a", 0, 0, 0.25], ["Hf", "2c", "1/3", "2/3", 0.25], ["Cl", "12i", 0.0288, 0.3535, 0.1273]], "relaxed_in": "r²SCAN+rVV10", "starting_structure": "a calculated one, made by putting other elements into a structure from the Materials Project or the Crystallography Open Database and relaxing it with the learned potential PET-OMat"}, "ground_state": {"method": "r²SCAN+rVV10", "program": "our DFT code", "energy_above_hull_meV_per_atom": 0, "magnetic_order": "none"}, "run_times": {"this_property": ["Our DFT code, r²SCAN+rVV10 single point with Bader charges (16 atoms, 144 k-points): 20 s on 16 vCPUs (Intel Xeon)."]}}